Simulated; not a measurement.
{"formula": "PdVF6", "space_group": "P-1", "property": "effective masses", "method": {"name": "r²SCAN+U without spin–orbit coupling or phonons, as the bare bands' conductivity masses, averaged over each edge's carriers at 300 K", "program": "The DFT code and BoltzTraP2 26.3.1"}, "notes": ["A carrier's mass is the harmonic mean over directions.", "The distance to the next band is the least at one k-point, among the states within 0.1 eV of the edge.", "The moments are held in their order, which a real crystal may have lost at 300 K. Another order, even of nearly the same energy, can halve or double a heavy mass.", "These masses can depend strongly on the U, and with the same U two codes differed by a quarter in one of our tests. Real carriers in such a crystal may hop as small polarons, which are left out.", "The remaining notes are on the crystal's structure and ground state.", "r²SCAN+U can choose the wrong magnetic order, or give one to a crystal that really has none.", "With a U, an order of the d orbitals can distort a crystal far more than it really does."], "caution": "Some of these results are doubtful; see the notes after them.", "structure": {"cell": {"a": 5.038, "b": 5.049, "c": 5.471, "alpha": 90.14, "beta": 116.81, "gamma": 119.74}, "sites": [["Pd", "1a", 0, 0, 0], ["V", "1g", 0, 0.5, 0.5], ["F", "2i", 0.1359, 0.7163, 0.26], ["F", "2i", 0.1438, 0.8756, 0.722], ["F", "2i", 0.4507, 0.5904, 0.7324]], "relaxed_in": "r²SCAN+U (U = 1 eV on V)", "starting_structure": "a calculated one from the Open Quantum Materials Database"}, "values": {"electron_mass_mₑ": 4.7, "electron_masses_by_direction_mₑ": {"at 43° from c": 2.1, "normal to the bc plane": 11, "at 43° from b": 16}, "electron_density_of_states_mass_mₑ": 5.1, "effective_density_of_conduction_states_at_300_K_per_cm3": 2.9e+20, "distance_to_the_next_conduction_band_of_its_spin_eV": 0.13, "hole_mass_mₑ": 6.3, "hole_masses_by_direction_mₑ": {"at 14° from c": 3.4, "at 13° from b": 6.4, "normal to the bc plane": 46}, "hole_density_of_states_mass_mₑ": 6.7, "effective_density_of_valence_states_at_300_K_per_cm3": 4.4e+20, "distance_to_the_next_valence_band_of_its_spin_eV": 0.4}, "ground_state": {"method": "r²SCAN+U", "program": "dft", "energy_above_hull_meV_per_atom": 0, "magnetic_order": "antiferromagnetic"}, "notes_on_the_results": {"notes": ["The gap of these bands, 1.19 eV, is well under HSE06's, 3.12, but HSE06 can overstate the gaps of such compounds, so either may be the nearer.", "The magnetic cell is twice as large as the crystal's primitive cell. That folds the bands, so the next band can be the same one, brought from another wavevector.", "The remaining notes are on the crystal's structure and ground state.", "The crystal's relaxation began in space group R-3 with 8 atoms in the primitive cell, and didn't keep that symmetry.", "Against the structure on which the magnetic orders were first compared, the lowest one's relaxation strains the crystal by up to 1.7% and shifts atoms by up to 0.08 Å.", "The crystal has moments on Pd, which has no U, and in our tests on such compounds the gap in r²SCAN+U was typically a third of HSE06's."], "on_the_method": {"known_error": "We have no test on magnets or on bands as narrow as its electrons' and holes', whose masses depend strongly on the functional and the U, and whose real carriers often hop as small polarons."}}, "run_times": {"this_property": ["r²SCAN+U single point with band energies, 4 runs (16 atoms, 192 k-points, spin-polarised): from 16 s (bands at 132 k-points) to 31 s (bands at 320 k-points) on 16 vCPUs (AMD EPYC), summing to 1.8 min.", "BoltzTraP2, band interpolation and Boltzmann transport (16 atoms, 10 bands, 396 irreducible k-points): 8 s on 4 vCPUs (Intel Xeon).", "Together these used 29 vCPU-minutes."]}}